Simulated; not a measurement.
{"formula": "Nb3Te2", "space_group": "P2_1/m", "property": "Bader charges", "method": {"name": "r²SCAN, with Bader's analysis of the density", "program": "our DFT code", "known_error": "In our tests on over 100 crystals, our DFT code's and VASP's mean charges of an element differed by 0.01 e in the median, and by about 0.3 e at most, in perchlorates, where our DFT code's match a calculation with all the electrons."}, "notes": ["Sites are numbered by element in the order of the structure's list, and are given only where an element's atoms differ by 0.05 e or more.", "A Bader charge is not an oxidation state: in a salt it's usually smaller, and in an alloy it also counts how the atoms share the space.", "Our own script averages the atoms' charges, and gives any maximum of the density on a bond between two like atoms of a non-metal or metalloid to those atoms.", "Electrons between the atoms, as in an electride, count as an atom's unless the density has a maximum there.", "The values leave out spin–orbit coupling."], "caution": "The crystal's structure or ground state is in some doubt; see the notes after the results.", "values": {"mean_charges_e": {"Nb": 0.57, "Te": -0.85}, "charges_of_unlike_sites_e": {"Nb1": 0.6, "Nb2": 0.43, "Nb3": 0.67, "Te1": -0.8, "Te2": -0.9}, "mean_basin_volumes_Å3": {"Nb": 17.2, "Te": 30.7}}, "structure": {"cell": {"a": 7.178, "b": 3.621, "c": 8.726, "beta": 95.02}, "sites": [["Nb", "2e", 0.0149, 0.25, 0.3756], ["Nb", "2e", 0.0194, 0.25, 0.8761], ["Nb", "2e", 0.6742, 0.25, 0.0997], ["Te", "2e", 0.293, 0.25, 0.6328], ["Te", "2e", 0.2945, 0.25, 0.1565]], "relaxed_in": "r²SCAN", "starting_structure": "a calculated one from the Open Quantum Materials Database"}, "ground_state": {"method": "r²SCAN", "program": "our DFT code", "energy_above_hull_meV_per_atom": 80, "magnetic_order": "none"}, "notes_on_the_results": {"notes": ["The remaining notes are on the crystal's structure and ground state.", "Another structure of this formula, one from OQMD in space group I4/mmm, lies 77 meV per atom below the crystal."]}, "run_times": {"this_property": ["Our DFT code, r²SCAN single point with Bader charges (10 atoms, 378 k-points): 18 s on 16 vCPUs (AMD EPYC)."]}}